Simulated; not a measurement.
{"property": "capture of carriers at a defect's level", "host": "α-quartz SiO₂", "formula": "SiO2", "space_group": "P3_221", "defect": "an interstitial O next to an interstitial O", "symbol": "O_i–O_i", "level": "(-1/-2)", "series": ["Capture at the levels of O_i–O_i in α-quartz SiO₂", "Capture at the (-1/-2) level of O_i in α-quartz SiO₂, alone and with a neighbouring defect"], "method": "Every value is calculated by DFT, and not measured, in our plane-wave PAW DFT code. Each is under its method's name: the screened hybrid HSE06; DD-r²SCAN, which is r²SCAN with a share of 1/ε∞ = 0.417 of unscreened exact exchange; the middle-range hybrid HISS; or plain r²SCAN, whose gap is too narrow. The cell has 144 sites, on r²SCAN's lattice, with one mean-value k-point and smooth cutoffs centred on 510 eV (HSE06 and HISS) and 540 eV (DD-r²SCAN and r²SCAN). Each charge's start came from a search of many sites, shapes and spins in r²SCAN and HSE06, on an earlier build. HSE06 relaxed those starts. To find two states that a downhill path joins, one charge's structure is then given the other charge and relaxed. Each method relaxed both states at those spins, and followed each along the line through the minima, with closed shells kept unpolarised. Lower electronic states were searched for at both minima's structures, and not at the other points. The points take a looser SCF tolerance than the default, which moved a test's energy by under 0.2 meV. Where the carrier leaves its orbital on the defect, the difference of the two curves is extended as a straight line. Levels have Kumagai and Oba's correction (Phys. Rev. B 89, 195205), and count from that method's own band edges. The ions beyond the cell are added, as a second vibration that a point charge displaces, to the relaxation energies, Huang–Rhys factors, light, barriers and cross-sections. Cross-sections follow Alkauskas, Yan and Van de Walle (Phys. Rev. B 90, 075202), on each method's anharmonic curves. All take HSE06's electron–phonon coupling with the bands within 26 meV of the edge, uncorrected for the cell's charge, and a point charge's Sommerfeld factor at HSE06's harmonic mean mass. That analysis is by our own code. There is no spin–orbit coupling, dispersion term, vibrational entropy or narrowing of the gap by vibrations.", "lab_check": {"result": "This kind missed most of the marks that were set before it was compared with measurements. Only its levels passed. The figures are HSE06's, mostly for Si, Ge and GaN, and no gate oxide or silicon nitride was checked.", "levels": "Passed in HSE06 and DD-r²SCAN, and missed in the other two. 55 of 57 were found, and missed by 0.13 eV on average (10% of the gap), and by up to 0.67. DD-r²SCAN's missed by 0.13, HISS's by 0.18 and r²SCAN's by 0.28. Differences within a host missed by 0.14 eV, which is 90% of their mean size, though those over 0.2 eV had the right sign in 93% of pairs. The only three in oxides (Ga₂O₃ and ZnO) were all about 0.4 eV too shallow (34 to 71% of their depth). HSE06's gaps of GaN and AlN are 8% too narrow, and the other hybrids' 5 to 16% too wide. Oxides' gaps may be further off.", "relaxation_energies": "Missed. 20 were too large by 0.17 eV on average (53% of the measured mean), as an offset and not a factor, and the other hybrids' were larger still. In GaN about 0.07 eV of that comes from how the measured ones are defined. Changes within a host were good to 28%, and those over 0.1 eV had the right sign in 96% of pairs. Ten phonon energies were 37% too low, largely as they leave out the ions beyond the cell.", "light": "Missed. All 16 energies were too low, by 0.45 eV on average (17%; DD-r²SCAN's missed by 12% and HISS's by 11%) and by up to 1.3 in ZnO, though changes over 0.2 eV within a host all had the right sign. Ten widths in GaN were within 11% on average, but their order was unreliable.", "cross_sections": "Missed badly. 30 of 44 got a value. The 16 that release under three times their relaxation energy were off by a median factor of 10, and by up to 10⁵. The other 14 were off by a median factor of about 6,000, and by up to 10¹⁰ or more, nearly all too low, as were all 7 at attractive centres.", "barriers": "Missed. The cross-sections' own had a value for only 11, which missed by 0.02 eV on average, or as much as their size. Of the 16 classical barriers on the curves, 8 were under 0.1 eV, and the rest were 0.12 to 2.3 eV. So a high barrier or a small cross-section here doesn't show that the real capture is slow."}, "known_error": "A random sample, of 69 levels of 25 defects, was repeated in HSE06 in a cell about twice as large, at one k-point. In gaps over 2 eV the levels moved by 0.3% of the gap on average, the relaxation energies by 1.5% of their mean and the barriers by 5% of theirs. In narrower gaps those were 1.3%, 7% and 27%, the last mostly in a few cases. Cross-sections typically moved under twofold, but at worst by over 10⁵ (in Ge). By the later, fuller set of those repeats, about one in nine distances between the minima, and one in seven Huang–Rhys factors, moved by 10% or more. Searching 26 crossings in all coordinates changed their barriers by about 20% of their mean, and lowered 5 by over 0.1 eV. In a small cell, VASP's HSE06 repeated 172 sums of the two relaxation energies to 0.3% of their mean in the wider gaps, and to 0.5% in the narrower. In one more it ended in another electronic state, and was 55% higher. A barrier that rests on an extended curve is rough. Searching 61 defects again, with three times the random moves, found a lower state at 7 of their 183 stable charges (4%).", "definitions": "Q is the mass-weighted distance along the straight line from the higher charge's minimum (x = 0) to the lower's (x = 1). A charge's relaxation energy is its energy at the other's structure above its own minimum. Its phonon energy is from the cell's curvature along Q about that minimum, and its Huang–Rhys factor counts the phonons in its relaxation. A barrier on the curves is the least classical energy at which the two states meet, with the carrier at its band's edge. Tunnelling or a crossing off the line can make a real activation energy far lower, and a repulsive centre's field adds to it. Marcus's is (released − λ)²/4λ, for the mean relaxation energy λ, where the two are within twofold. A capture is inverted if it releases more than the final charge's relaxation energy. Light's energies are vertical ones, between the level and that band's edge. They're given where they lie in the gap and both charges keep the carrier on the defect, and don't show that it glows. A width is at half height, for a Gaussian. It takes one vibration along the line for all those in the cell, and so is narrower than they would give wherever soft and stiff ones both take part. A cross-section is for direct capture by many phonons alone, into one final structure, and is the coefficient over √(3kT/m), with the density-of-states mass. It leaves out capture through excited or hydrogen-like states, other vibrations, Auger capture and light, so a real one can be far larger. The carrier is taken to be in its band, though many oxides trap holes by themselves. A host's atom between the sites, with an empty site beside it, has sometimes just swung aside by about 1 Å, with its bonds whole. A small v is a vacancy.", "notes_with_values_in_HSE06_unless_they_name_another_method": ["Some of these results are doubtful; see the notes after them."], "band_gap_eV": {"HSE06": 7.82, "DD-r²SCAN": 10.58, "HISS": 8.97, "r²SCAN": 6.61}, "level_above_valence_band_eV": {"HSE06": 5.23, "DD-r²SCAN": 7.06, "HISS": 5.97, "r²SCAN": 4.31}, "distance_between_the_minima_u½Å": {"HSE06": 3.2, "DD-r²SCAN": 3.51, "HISS": 3.42, "r²SCAN": 3.16}, "longest_move_of_an_atom_Å": {"HSE06": 0.23, "DD-r²SCAN": 0.24, "HISS": 0.23, "r²SCAN": 0.24}, "part_of_each_relaxation_energy_from_ions_beyond_the_cell_eV": 0.33, "states": [{"charge": -1, "net_spin_μB": 1, "structure_in_HSE06": "One O lies between the sites, with 1 O at 1.29 Å and 1 Si at 1.97 Å. One O lies between the sites, with 1 O at 1.29 Å and 1 Si at 2.02 Å. Those two atoms are 1.29 Å apart.", "relaxation_energy_eV": {"HSE06": 1.9, "DD-r²SCAN": 2.09, "HISS": 2.05, "r²SCAN": 1.74}, "phonon_energy_meV": {"HSE06": 35, "DD-r²SCAN": 33, "HISS": 34, "r²SCAN": 35}, "Huang_Rhys_factor": {"HSE06": 47.0, "DD-r²SCAN": 55.0, "HISS": 53.0, "r²SCAN": 43.0}}, {"charge": -2, "net_spin_μB": 0, "structure_in_HSE06": "One O lies between the sites, with 1 O at 1.44 Å and 1 Si at 1.77 Å. One O lies between the sites, with 1 O at 1.44 Å and 1 Si at 1.75 Å. Those two atoms are 1.44 Å apart.", "relaxation_energy_eV": {"HSE06": 2.12, "DD-r²SCAN": 2.36, "HISS": 2.29, "r²SCAN": 2.04}, "phonon_energy_meV": {"HSE06": 41, "DD-r²SCAN": 42, "HISS": 42, "r²SCAN": 41}, "Huang_Rhys_factor": {"HSE06": 46.0, "DD-r²SCAN": 51.0, "HISS": 49.0, "r²SCAN": 44.0}}], "electron_capture": {"reaction": "O_i–O_i(-1) + e⁻ → O_i–O_i(-2)", "centre": "repulsive", "energy_released_eV": {"HSE06": 2.59, "DD-r²SCAN": 3.52, "HISS": 3.0, "r²SCAN": 2.3}, "barrier_on_the_curves_eV": {"HSE06": 0.03, "HISS": 0.06, "r²SCAN": 0.01}, "Marcus's_barrier_eV": {"HSE06": 0.04, "DD-r²SCAN": 0.19, "HISS": 0.08, "r²SCAN": 0.02}, "emitted_light_eV": {"HSE06": 0.47, "DD-r²SCAN": 1.16, "HISS": 0.71, "r²SCAN": 0.25}, "its_width_at_0_K_eV": {"DD-r²SCAN": 0.78}, "absorbed_light_that_frees_the_carrier_eV": {"HSE06": 4.49, "DD-r²SCAN": 5.61, "HISS": 5.05, "r²SCAN": 4.04}, "doubts_on_the_cross_section": "With the coupling at O_i–O_i(-1) instead, HSE06 gives 2.8e-23 cm². A point charge overstates the repulsion of so heavy or weakly screened a carrier.", "direct_multiphonon_cross_section_at_300_K_cm²": {"HSE06": 2.4e-20, "DD-r²SCAN": 1.4e-21, "HISS": 1.3e-20, "r²SCAN": 3.8e-20}, "its_range_among_the_hybrids_in_decades": 1.2, "in_HSE06": {"coupling_eV_per_u½Å": 0.011, "coupling_taken_at": "O_i–O_i(-2)", "Sommerfeld_factor_at_300_K": 3.5e-05, "coefficient_at_300_K_cm³_per_s": 4e-13, "cross_section_cm²": {"150 K": 9.5e-22, "450 K": 1.1e-19}, "its_activation_energy_near_300_K_eV": 0.11}}, "hole_capture": {"reaction": "O_i–O_i(-2) + h⁺ → O_i–O_i(-1)", "centre": "attractive", "energy_released_eV": {"HSE06": 5.23, "DD-r²SCAN": 7.06, "HISS": 5.97, "r²SCAN": 4.31}, "barrier_rests_on_an_extended_curve_in": "HSE06, DD-r²SCAN, HISS and r²SCAN", "barrier_on_the_curves_eV": {"DD-r²SCAN": "over 2.5", "HISS": "over 2.5"}, "Marcus's_barrier_eV": {"HSE06": 1.29, "DD-r²SCAN": "over 2.5", "HISS": 1.66, "r²SCAN": 0.77}, "emitted_light_eV": {"HSE06": 3.33, "DD-r²SCAN": 4.97, "HISS": 3.92, "r²SCAN": 2.57}, "its_width_at_0_K_eV": {"HSE06": 0.72, "DD-r²SCAN": 0.74, "HISS": 0.74, "r²SCAN": 0.66}, "absorbed_light_that_frees_the_carrier_eV": {"HSE06": 7.35, "DD-r²SCAN": 9.42, "HISS": 8.26, "r²SCAN": 6.35}, "doubts_on_the_cross_section": "An attractive centre often captures much faster through its hydrogen-like states.", "direct_multiphonon_cross_section_at_300_K_cm²": {"HSE06": "under 1e-24", "DD-r²SCAN": "under 1e-24", "HISS": "under 1e-24", "r²SCAN": 4.3e-23}, "in_HSE06": {"coupling_eV_per_u½Å": 0.013, "coupling_taken_at": "O_i–O_i(-1)", "Sommerfeld_factor_at_300_K": 130.0}}, "agreement_between_methods": {"the_level_lies": {"in the gap's upper half": "HSE06, DD-r²SCAN, HISS and r²SCAN"}, "the_lower_barrier_on_the_curves_is": {"the electron's": "HSE06, DD-r²SCAN, HISS and r²SCAN"}, "the_electron's_capture_is": {"inverted": "HSE06, DD-r²SCAN, HISS and r²SCAN"}, "the_hole's_capture_is": {"inverted": "HSE06, DD-r²SCAN, HISS and r²SCAN"}, "range_of_λ_among_the_hybrids_as_percent_of_its_mean": 10}, "atoms_in_HSE06": {"orbital_that_takes_the_carrier": "By Löwdin's projections at x = 0.5 and one k-point, which can make like atoms differ, it has 50% on O2 (mostly p) and 42% on O1 (mostly p), and 0% on the half of the atoms that is furthest from the defect.", "bonds_and_near_distances_that_change_most_Å_from_-1_to_-2": ["Si2–O2 2.023 → 1.753", "O1–Si1 1.970 → 1.771", "O1–O2 1.292 → 1.439", "Si1–O5 1.672 → 1.752", "O6–Si2 1.672 → 1.750", "O3–Si2 1.626 → 1.662"], "columns": "atom | place at x = 0, in Å from the defect's middle | move to x = 1, in Å | moments at x = 0 and 1, in μB | Bader charges likewise", "nearest_atoms": ["O1 | -0.13 -0.18 -0.60 | 0.06 -0.21 -0.08 | 0.43 0.00 | -0.47 -0.86", "O2 | 0.13 0.18 0.60 | -0.03 -0.10 0.06 | 0.49 0.00 | -0.42 -0.84", "Si1 | 1.07 0.70 -1.89 | -0.10 -0.14 0.14 | 0.01 0.00 | 3.35 3.35", "Si2 | 0.07 -1.49 1.75 | 0.03 0.12 -0.10 | 0.01 0.00 | 3.35 3.35", "O3 | -1.39 -1.65 1.05 | -0.01 -0.10 0.00 | 0.00 0.00 | -1.68 -1.67", "O4 | 0.35 2.10 -1.41 | -0.11 -0.10 0.06 | 0.00 0.00 | -1.67 -1.67", "O5 | 2.08 1.33 -3.06 | -0.08 -0.02 0.10 | 0.00 0.00 | -1.67 -1.66", "O6 | -0.02 -2.91 2.62 | 0.02 0.09 0.01 | 0.00 0.00 | -1.66 -1.65"]}, "curves_in_HSE06": {"columns": "x | Q in u½Å | the cell's energy in eV above its own minimum, of O_i–O_i(-1) | of O_i–O_i(-2). Brackets mark a point that the curve leaves out, as one charge's electrons are changing their state there or before it, and a dash one that wasn't obtained.", "points": ["-1.29 | -4.11 | 2.608 | (7.377)", "-0.95 | -3.04 | 1.407 | (5.829)", "-0.63 | -2.01 | 0.603 | 4.355", "-0.30 | -0.97 | 0.139 | 2.917", "0.00 | 0.00 | 0.000 | 1.788", "0.25 | 0.80 | 0.095 | 1.042", "0.50 | 1.60 | 0.384 | 0.481", "0.75 | 2.40 | 0.872 | 0.126", "1.00 | 3.20 | 1.571 | 0.000", "1.27 | 4.06 | 2.557 | 0.158", "1.52 | 4.85 | (3.639) | 0.620", "1.76 | 5.63 | – | 1.424", "2.00 | 6.41 | – | 2.629"]}, "host_crystal": {"primitive_cell_Å": ["4.9192 0.0000 0.0000", "-2.4596 4.2602 0.0000", "0.0000 0.0000 5.4160"], "supercell_matrix": [[-2, 1, 0], [-2, -3, 0], [2, 1, 2]], "nearest_image_Å": 13, "means_over_directions_in_r²SCAN": {"optical_permittivity": 2.4, "static_permittivity": 4.5, "mean_longitudinal_optical_phonon_meV": 124}, "masses_of_one_band_and_valley_in_HSE06": {"electron": {"density_of_states": 0.49, "harmonic_mean": 0.49}, "hole": {"density_of_states": 4.2, "harmonic_mean": 3.0}}}, "notes_on_the_results": {"notes_with_values_in_HSE06_unless_they_name_another_method": ["A level that involves a strongly relaxed state can depend on the cell. "]}, "run_times": ["HSE06 relaxation and search for lower electronic states in our DFT code, 3 runs (146 atoms): 19 to 57 s each on one H100.", "HSE06 in our DFT code: both charges' relaxations, the points of both curves, and the searches for lower electronic states (146 atoms): 112 s on one H100.", "HSE06 relaxation of the perfect supercell, and band edges in the primitive cell, in our DFT code (144 atoms): 15 s on one H200.", "HSE06 electron–phonon couplings with the band edges in our DFT code (146 atoms): 109 s on one H100.", "DD-r²SCAN in our DFT code: both charges' relaxations, the points of both curves, and the searches for lower electronic states (146 atoms): 210 s on one H100.", "DD-r²SCAN relaxation of the perfect supercell, and band edges in the primitive cell, in our DFT code (144 atoms): 14 s on one H200.", "HISS in our DFT code: both charges' relaxations, the points of both curves, and the searches for lower electronic states (146 atoms): 176 s on one H100.", "HISS relaxation of the perfect supercell, and band edges in the primitive cell, in our DFT code (144 atoms): 24 s on one H200.", "r²SCAN in our DFT code: both charges' relaxations, the points of both curves, and the searches for lower electronic states (146 atoms): 576 s on 32 vCPUs (AMD EPYC 9755).", "r²SCAN relaxation of the perfect supercell, and band edges in the primitive cell, in our DFT code (144 atoms): 10 s on 32 vCPUs (AMD EPYC)."]}